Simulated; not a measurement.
{"formula": "C14H28Co3N6O20P4", "space_group": "P-1", "property": "orbital make-up of the electronic states", "method": {"name": "r²SCAN+rVV10, with Löwdin's projections of the states", "program": "our DFT code", "known_error": "In our tests on 61 crystals, our DFT code and VASP agreed within 0.05 eV on a centre and 1 point on a share nine times in ten, but another choice of orbitals often changes a share by 10 to 60% of itself, and typically moves a centre by 0.1 eV, or by 0.3 for an early metal's d and 0.7 for a metal's p."}, "notes": ["Our DFT code projects the states on free atoms' orbitals, made orthogonal by Löwdin's method, and our own script averages over energy, so counts and shares are approximate.", "A shell's centre is the mean energy of the middle 80% of its filled states, over all its element's atoms, and its marks are the means around their 10% and 90% points. Its count includes its share of the bonds, so a formally empty shell has one too.", "Energies are from the valence-band top, and states are counted down to −12 eV. A shell may have gaps between its marks, so its centre is a mean and needn't be a level. Weight in a distant band can pull a mark far out, and the centre too.", "The shares of the highest filled and the lowest empty state are means over any states that are degenerate with them. Those within 0.3 eV can differ, since a flatter band nearby can outweigh that state.", "The rest of the states lies in shells that aren't named, such as most elements' outer s, or in no orbital, as between the atoms. Most metals' empty p shells aren't projected on, so their neighbours' counts and shares take in part of that weight.", "The remaining notes are on the crystal's structure and ground state.", "Without a U, the gap in r²SCAN+rVV10 of a compound with moments on an open d shell can be several times too narrow.", "r²SCAN+rVV10 can choose the wrong magnetic order, or give one to a crystal that really has none."], "caution": "Some of these results are doubtful; see the notes after them.", "values": {"filled_shells": {"N 2p": {"electrons_per_atom": 3.1, "centre_eV": -8.02, "lower_mark_eV": -10.7, "upper_mark_eV": -4.1}, "H 1s": {"electrons_per_atom": 0.5, "centre_eV": -8.18, "lower_mark_eV": -10.9, "upper_mark_eV": -5.4}, "Co 3d": {"electrons_per_atom": 7.2, "centre_eV": -1.98, "lower_mark_eV": -5.3, "upper_mark_eV": -0.1}, "C 2p": {"electrons_per_atom": 2.5, "centre_eV": -6.94, "lower_mark_eV": -10.4, "upper_mark_eV": -2.7}, "P 3p": {"electrons_per_atom": 1.2, "centre_eV": -6.79, "lower_mark_eV": -9.2, "upper_mark_eV": -4.0}, "O 2p": {"electrons_per_atom": 4.9, "centre_eV": -4.95, "lower_mark_eV": -8.6, "upper_mark_eV": -2.5}}, "shares_within_0.3_eV_of_the_valence_band_top_percent": {"Co 3d": 91, "O 2p": 7, "C 2p": 1, "the rest": 1}, "shares_within_0.3_eV_of_the_conduction_band_bottom_percent": {"Co 3d": 92, "O 2p": 6, "P 3p": 1, "the rest": 1}, "shares_of_the_highest_filled_state_percent": {"Co 3d": 89, "O 2p": 9, "C 2p": 1, "the rest": 1}, "shares_of_the_lowest_empty_state_percent": {"Co 3d": 92, "O 2p": 6, "P 3p": 1, "the rest": 1}}, "structure": {"cell": {"a": 6.417, "b": 8.969, "c": 12.426, "alpha": 75.86, "beta": 80.57, "gamma": 79.67}, "sites": [["N", "2i", -0.0218, 0.33, 0.3566], ["N", "2i", 0.0443, 0.4249, 0.6531], ["N", "2i", 0.2549, 0.5853, 0.9447], ["H", "2i", 0.0303, 0.5075, 0.8738], ["H", "2i", 0.1218, 0.214, 0.6109], ["H", "2i", 0.0425, 0.2147, 0.354], ["H", "2i", 0.1659, 0.3638, 0.9727], ["H", "2i", 0.1543, 0.7144, 0.3804], ["H", "2i", 0.1946, 0.6994, 0.9114], ["H", "2i", 0.2478, 0.1745, 0.8246], ["H", "2i", 0.2614, 0.4292, 0.3478], ["H", "2i", 0.2984, 0.5851, 0.023], ["H", "2i", 0.3539, 0.6819, 0.6404], ["H", "2i", 0.274, 0.1797, 0.1153], ["H", "2i", 0.383, 0.3624, 0.6518], ["H", "2i", 0.3896, 0.5473, 0.8951], ["H", "2i", 0.4808, 0.8441, 0.9233], ["Co", "1a", 0, 0, 0], ["Co", "2i", 0.4368, 0.0233, 0.2883], ["C", "2i", 0.0107, 0.7276, 0.3403], ["C", "2i", 0.0462, 0.8259, 0.2202], ["C", "2i", 0.0899, 0.4842, 0.9546], ["C", "2i", 0.091, 0.4428, 0.3503], ["C", "2i", 0.2341, 0.6095, 0.6447], ["C", "2i", 0.2493, 0.4545, 0.6501], ["C", "2i", 0.476, 0.0893, 0.4923], ["P", "2i", 0.0244, 0.9708, 0.767], ["P", "2i", 0.3198, 0.7848, 0.145], ["O", "2i", 0.0226, 0.1294, 0.114], ["O", "2i", 0.0941, 0.193, 0.854], ["O", "2i", 0.1132, 0.0513, 0.3151], ["O", "2i", 0.258, 0.9482, 0.7243], ["O", "2i", 0.2924, 0.8849, 0.0265], ["O", "2i", 0.3719, 0.6129, 0.1442], ["O", "2i", 0.4108, 0.1935, 0.1344], ["O", "2i", 0.3981, 0.1654, 0.4053], ["O", "2i", 0.4717, 0.8409, 0.2041], ["O", "2i", 0.5175, 0.1461, 0.5678]], "relaxed_in": "r²SCAN+rVV10", "starting_structure": "a measured one from the Crystallography Open Database"}, "ground_state": {"method": "r²SCAN+rVV10", "program": "our DFT code", "energy_above_hull_meV_per_atom": 176, "magnetic_order": "antiferromagnetic"}, "notes_on_the_results": {"notes": ["What a shell has below the lowest energy that is counted, as in the 2s bands of N, O and F, is left out, so its count can be short. That limit may run through a band here, so the marks and centres of N 2p, H 1s and C 2p may depend on it."]}, "run_times": {"this_property": ["Our DFT code, r²SCAN+rVV10 single point with density of states (150 atoms, 3×3×3 k-mesh, 150-point k-mesh for the density of states, spin-polarised): 41 min on 16 vCPUs (AMD EPYC)."]}}